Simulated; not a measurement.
{"formula": "Sr9Sn3O2", "space_group": "P-3m1", "property": "Mössbauer parameters", "of": {"nucleus": "119Sn"}, "method": {"name": "r²SCAN", "program": "dft", "known_error": "In our tests its isomer shifts missed 27 measured ones by 0.12 mm/s on average, and its splittings were typically a quarter off, and too large for tin(II)."}, "notes": ["The parameters are for atoms at rest. Velocities are for the γ ray of 23.87 keV. The splitting has the sign of eQVzz, for the excited level's tabulated quadrupole moment Q of −132 mb (Stone, IAEA, INDC(NDS)-0833, 2021). A site's number counts its element's sites in the structure's order.", "The isomer shift is against CaSnO₃ or SnO₂, from the density at the nucleus by a straight line that is fitted to the measured shifts of 27 sites. How well it ranks similar crystals hasn't been tested.", "Spin–orbit coupling is left out, which can move the gradients at and beside Sn. In our tests it moved some heavy elements' by next to nothing, and Bi's in Bi₂Se₃ by over half.", "The remaining notes are on the crystal's structure and ground state.", "The ground state's two gaps alone don't show whether spin–orbit coupling has inverted the bands."], "caution": "The crystal's structure or ground state is in some doubt; see the notes after the results.", "structure": {"cell": {"a": 7.385, "c": 9.053}, "sites": [["Sr", "3e", 0.5, 0, 0], ["Sr", "6i", 0.1709, 0.8291, 0.327], ["Sn", "1a", 0, 0, 0], ["Sn", "2d", "1/3", "2/3", 0.6682], ["O", "2d", "1/3", "2/3", 0.1629]], "relaxed_in": "r²SCAN", "starting_structure": "a calculated one from the Alexandria database"}, "values": {"sites": {"Sn1": {"isomer_shift_mm_per_s": 1.74, "quadrupole_splitting_mm_per_s": -0.02, "Vzz_1e21_V_per_m2": 0.186, "asymmetry": 0, "Vzz_axis": "along c"}, "Sn2": {"isomer_shift_mm_per_s": 1.75, "quadrupole_splitting_mm_per_s": 0.0, "Vzz_1e21_V_per_m2": 0.056, "asymmetry": 0, "Vzz_axis": "along c"}}, "mean_isomer_shift_mm_per_s": 1.75}, "ground_state": {"method": "r²SCAN", "program": "dft", "energy_above_hull_meV_per_atom": 49, "magnetic_order": "none"}, "notes_on_the_results": {"notes": ["By Löwdin's projections, Sn1's valence shell holds 1.30 s and 3.29 p electrons, of which the p orbital along the axis of Vzz holds 1.10 electrons, and the two across it 1.10 each on average; Sn2's valence shell holds 1.31 s and 3.29 p electrons, of which the p orbital along the axis of Vzz holds 1.10 electrons, and the two across it 1.10 each on average. These counts move charge from anions to cations, so they compare only between sites with like neighbours, and to about 0.03 electron. In our tests an imbalance of under 0.2 electron followed the gradient poorly. In a few test crystals an s electron was worth about +3.6 mm/s of shift, and a p electron −0.4.", "The remaining notes are on the crystal's structure and ground state.", "In r²SCAN, a gap as narrow as this crystal's is often half the real one, or less."]}, "run_times": {"this_property": ["r²SCAN single point with electric field gradients (14 atoms, 100 k-points): 14 s on 4 vCPUs (AMD EPYC).", "r²SCAN single point (14 atoms, 100 k-points): 19 s on 4 vCPUs (AMD EPYC).", "Together these used 2.2 vCPU-minutes."]}}